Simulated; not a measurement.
{"material": "amorphous Zn₆₀Ga₂₀W₂₀ oxide", "nominal_atomic_percent": {"Ga": 8.0, "O": 60.0, "W": 8.0, "Zn": 24.0}, "how_its_cells_were_made": "The learned potential PET-MAD-S 1.6 cooled 6 melts of about 100 atoms (starting temperature 3400 to 4100 K) at 75 to 91 K/ps, with its pressure corrected to DFT's, to 45% of their starting temperature, and then to 300 K in a few ps. VASP, in r²SCAN+rVV10 without spin, then relaxed each glass's atoms and volume at 0 K. Springs kept the hot anions from pairing. So fast a quench leaves more disorder than a real glass has, and the composition may really crystallise or unmix.", "cell": "Number 4 of 6. One cell's values scatter about the glass's.", "atoms_in_the_cell": {"Ga": 8, "O": 60, "W": 8, "Zn": 24}, "structure": {"method": "A learned potential's quench, last relaxed in r²SCAN+rVV10 by our DFT code.", "cubic_cell_side_angstrom": 10.771, "positions_angstrom": {"Ga": [[3.01, 0.29, 2.84], [5.21, 9.31, 1.92], [1.11, 4.01, 2.07], [4.2, 1.69, 8.73], [4.08, 5.81, 2.44], [6.82, 9.81, 10.11], [3.66, 3.47, 4.14], [2.62, 3.52, 7.1]], "O": [[5.01, 9.65, 6.09], [7.85, 2.55, 6.05], [9.16, 4.9, 9.27], [9.33, 0.18, 3.32], [10.16, 4.56, 5.55], [4.25, 2.98, 10.0], [4.36, 4.23, 7.37], [1.04, 4.16, 7.87], [10.46, 10.56, 0.91], [2.91, 6.72, 6.67], [4.8, 10.55, 3.33], [7.04, 8.13, 0.02], [2.26, 9.29, 6.81], [7.97, 0.15, 0.36], [5.33, 10.34, 0.36], [9.12, 2.18, 8.32], [2.26, 4.08, 5.37], [0.14, 3.14, 3.38], [3.64, 8.08, 4.52], [9.72, 2.68, 0.09], [7.96, 5.74, 1.04], [0.64, 0.41, 9.19], [5.95, 5.95, 9.65], [2.81, 1.8, 3.92], [8.53, 6.05, 4.19], [2.42, 6.78, 2.3], [5.56, 2.27, 2.28], [2.59, 0.93, 1.13], [1.68, 10.0, 3.74], [1.9, 8.62, 10.07], [3.19, 9.2, 1.92], [6.99, 3.83, 8.26], [4.27, 8.28, 8.47], [2.83, 5.82, 9.77], [0.94, 7.55, 4.59], [9.78, 9.9, 6.56], [7.12, 0.3, 5.14], [8.24, 7.44, 6.58], [5.38, 5.06, 1.34], [3.76, 0.0, 9.11], [5.16, 7.42, 1.67], [7.11, 9.66, 2.41], [1.41, 3.29, 0.42], [6.57, 7.71, 4.12], [10.58, 1.63, 5.99], [10.57, 5.39, 2.5], [5.69, 1.7, 7.62], [7.1, 2.97, 0.02], [6.73, 4.92, 5.77], [8.18, 3.56, 3.25], [4.52, 5.21, 4.09], [7.14, 9.94, 8.37], [5.15, 2.8, 5.17], [2.82, 1.78, 7.44], [9.48, 8.34, 1.99], [2.97, 4.1, 2.37], [0.42, 7.02, 7.49], [9.45, 8.38, 9.48], [5.51, 7.08, 6.41], [0.32, 6.18, 10.68]], "W": [[8.91, 10.04, 1.87], [9.53, 4.56, 3.82], [3.91, 8.38, 6.79], [6.39, 3.22, 6.69], [6.42, 6.5, 0.48], [8.55, 3.27, 9.68], [7.09, 6.7, 5.47], [2.22, 8.27, 3.52]], "Zn": [[10.03, 6.62, 9.02], [2.16, 0.03, 8.04], [4.44, 4.8, 9.3], [8.66, 8.9, 7.84], [1.12, 2.06, 4.72], [9.05, 0.56, 5.22], [3.14, 10.07, 10.77], [6.33, 0.04, 6.92], [6.34, 1.25, 0.88], [9.72, 6.64, 1.15], [6.27, 9.55, 4.38], [4.28, 5.54, 5.93], [6.74, 3.76, 1.9], [1.22, 4.6, 9.78], [3.42, 2.71, 0.92], [5.87, 1.4, 3.98], [1.08, 5.69, 6.18], [2.04, 7.05, 0.41], [10.27, 0.63, 7.71], [0.39, 8.58, 6.28], [2.1, 7.23, 8.59], [0.13, 9.44, 10.09], [10.21, 3.27, 7.01], [0.62, 1.43, 0.22]]}}, "density": {"method": "The volume that VASP's r²SCAN+rVV10 gave after the learned potential's quench.", "known_error": "It was 4% from the measured density (root mean square) in 45 oxide glasses and dense films.", "g_per_cm3": 6.06}, "thermal_conductivity": {"method": "Calculated by the harmonic theory of Allen and Feldman, in r²SCAN+rVV10 without spin, by our plane-wave PAW DFT code. That relaxed the cell's atoms again at its volume, to 0.003 eV/Å, and found its force constants by perturbation theory, at 500 eV and Γ. They were interpolated to 4×4×4 wavevectors, with the long-ranged forces of the Born charges. A mode's diffusivity sums its couplings to the others by the heat flux, and we gave that sum's delta function a Gaussian's standard deviation of 1 meV, which is four spacings of the lower half of the modes. The modes have Bose–Einstein statistics, and the structure is frozen at every temperature. Anharmonicity, the long free paths of sound waves, any electrons' heat and a film's interfaces are left out.", "known_error": "It usually reads low, and it failed its check on films. For about 55 bulk oxide glasses at room temperature, it gave a median 0.8 of the measured value, and 0.65 to 1.1 for eight in ten. About a quarter of those were measured as diffusivities, which we multiplied by our own heat capacities. For 19 oxide and nitride films the median was 0.8 too, but that range was 0.5 to 1.6, and it predicted the changes between one laboratory's films no better than assuming none. In–Zn and In–Ga–Zn oxides read 0.45 to 0.75, and no oxide of Hf or Zr could be checked. Other temperatures are nearly unchecked, and the cold values can be much lower still, as Si₃N₄'s was at 100 K.", "at_300_k_w_per_m_k": 0.686, "along_x_y_and_z_at_300_k_w_per_m_k": [0.647, 0.727, 0.683], "by_temperature_w_per_m_k": {"100 K": 0.406, "150 K": 0.521, "200 K": 0.597, "250 K": 0.649, "300 K": 0.686, "400 K": 0.732, "500 K": 0.757, "600 K": 0.773}}, "dielectric_response": {"method": "Perturbation theory in r²SCAN+rVV10 by our DFT code, on a shifted 2×2×2 mesh, with the ions' part from the harmonic modes at Γ. One soft mode can dominate that part in a cell.", "known_error": "These weren't themselves checked against measurements. In 356 oxide cells both constants were a median 2% above those of a method in VASP, whose static constant erred by about 25% against measured oxides. That one was 1.6 to 1.8 times too high for five of nine films with much La or Zr, and only 0.4 to 0.6 of the four highest measured constants, those of Nb₂O₅, SrTa₂O₆, LaLuO₃ and a bismuth borate.", "electronic_dielectric_constant": 4.03, "static_dielectric_constant": 15.4, "mean_born_charges_e": {"Ga": 3.0, "O": -2.03, "W": 5.52, "Zn": 2.24}}, "run_times": ["r²SCAN+rVV10 relaxation, perturbation theory with a field and Allen–Feldman sums in our DFT code (100 atoms): 555 s on 16 vCPUs (AMD EPYC)."]}